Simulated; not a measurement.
{"title": "Co-reactant's ligand exchange, on α-cristobalite SiO₂(101) with 4.9 single silanols per nm²: first Hf(NEt₂)₄ binds at O–H and loses NEt₂ as HNEt₂; and in this step H₂O replaces the grafted group's NEt₂ with OH, releasing HNEt₂", "sort": "co-reactant's ligand exchange", "process": "Steps of this sort occur in a co-reactant's half-cycle of atomic layer deposition. These molecules and this surface are one of many combinations that were calculated for comparison, and need not be a working process.", "equation": "O–Hf(NEt₂)₃* + H₂O → O–Hf(NEt₂)₂(OH)* + HNEt₂", "notation": "A star marks what is bound to the surface. The atoms before a grafted atom count the surface's hydrogens that its ligands have taken, and it may be bonded to more. NEt₂ is diethylamido.", "surface": "α-cristobalite SiO₂(101) with 4.9 single silanols per nm², carrying the product of O–H* + Hf(NEt₂)₄ → O–Hf(NEt₂)₃* + HNEt₂. Its Hf atom is bonded to one O and one OH of the face's own", "molecules": ["Hf(NEt₂)₄, tetrakis(diethylamido)hafnium", "H₂O, water", "HNEt₂, diethylamine"], "series": [{"series": "on several surfaces: first Hf(NEt₂)₄ binds at X–H and loses NEt₂ as HNEt₂; and in this step H₂O replaces the grafted group's NEt₂ with OH, releasing HNEt₂", "what_changes": "the surface", "here": "α-cristobalite SiO₂(101) with 4.9 single silanols per nm²"}, {"series": "on α-cristobalite SiO₂(101) with 4.9 single silanols per nm²: first M(NEt₂)₄ binds at O–H and loses NEt₂ as HNEt₂; and in this step H₂O replaces the grafted group's NEt₂ with OH, releasing HNEt₂", "what_changes": "the central atom M", "here": "Hf"}, {"series": "on α-cristobalite SiO₂(101) with 4.9 single silanols per nm²: first HfL₄ binds at O–H and loses L as HL; and in this step H₂O replaces the grafted group's L with OH, releasing HL", "what_changes": "the ligand L", "here": "NEt₂"}, {"series": "on α-cristobalite SiO₂(101) with 4.9 single silanols per nm²: first Hf(NEt₂)₄ binds at O–H and loses NEt₂ as HNEt₂; and in this step HY replaces the grafted group's NEt₂ with Y, releasing HNEt₂", "what_changes": "the molecule HY", "here": "H₂O"}, {"series": "on α-cristobalite SiO₂(101) with 4.9 single silanols per nm²: first Hf(NEt₂)₄ binds at O–H and loses NEt₂ as HNEt₂; and in this step H₂O replaces the grafted group's NEt₂ with OH, releasing HNEt₂, with or without a helper, whose own adsorption counts in energies from the gas", "what_changes": "the helping molecule", "here": "none"}], "method": {"slab": "The slab was cut from the bulk crystal, with two sheets of tetrahedra. Its lowest layers are held at the bulk's places, and their cut bonds are capped with H. Its top was annealed with the learned potential PET-MAD-S 1.6, and r²SCAN+rVV10 then chose among several forms. The cell has r²SCAN+rVV10's own lattice constants. For this record DFT relaxed all but the 40 held atoms of the slab's 157 (HfSi₃₂C₁₂H₄₅N₃O₆₄), in a periodic cell of 12.86 by 12.86 Å at 99° (1.63 nm²) that is 27.5 Å high.", "dft": "Plane-wave PAW DFT in our DFT code, with a cutoff of 540 eV (around which the plane waves fade out), the Γ point alone, Gaussian smearing of 0.01 eV and a dipole correction. Each gas is one molecule in a box, at the same cutoff. Structures were converged on r²SCAN+rVV10's own forces, to 0.03 eV/Å unless a doubt says otherwise, by our optimiser, in which a learned potential only chooses the next point. Each energy is then a single point with a search for lower electronic states, magnetic ones included. The values in HSE06-D3(BJ), rev-vdW-DF2, RPBE and ωB97M-V are such single points on r²SCAN+rVV10's structures, and not those methods' own minima or saddles. RPBE has no dispersion term, so can put a state that dispersion binds, as it does a large adsorbed molecule, far too high.", "search": "Paths were searched with the potential PET-MAD (PET-MAD-S 1.6, learned from r²SCAN without spin), with D3(BJ) added. From 9 choices of reacting atoms it relaxed 224 poses with the bonds half made, tried to climb from 32 of them to saddles, and drove the bonds from 20 other starts, and found 23 paths, repeats included. The choices were of these sorts: at the grafted Hf, with the molecule's hydrogen going straight to the NEt₂; at the grafted Hf, with the molecule's proton passed on by an OH bonded to one Si; at the grafted Hf, with the molecule's proton passed on by an OH bonded to one Hf and one Si. A second learned potential made 183 further searches for saddles and relaxed 200 poses of the adsorbed gas. The path that is given began as the second potential's proposal. 4 of the lowest paths were then tried in DFT. The record gives one that runs downhill from the gas if there is one, and otherwise the lowest, preferring those without side reactions. Each saddle has a negative curvature in DFT, and was followed down on both sides. A lower path, or another reaction altogether, may exist. Any barrier between the gas and the path's start wasn't searched for in DFT.", "zero_point_terms": "They are harmonic, from the vibrations of 19 atoms at and around the reacting bonds, with all the others held. Each is for r²SCAN+rVV10's own states, and needn't suit a method whose value is between others. None is given for a value whose free molecule isn't wholly among those atoms.", "warnings": "The optimiser's points go through the program's interface for dynamics, which can warn of a trajectory's energy whenever the search jumps to an unrelated structure. A real change of electronic state at a given structure shows against its single point, and is then listed as a doubt."}, "known_errors": ["This sort of step missed our check against measurements. Against 4 measured apparent activation energies, of silanes with silica's OH and of water with Al–CH₃, with zero-point terms added, r²SCAN+rVV10 was off by 0.27 eV on average (31% of their mean size), and too low in 2. On the same structures the error was 0.26 eV (30%) in HSE06-D3(BJ), 0.28 eV (33%) in rev-vdW-DF2, 0.48 eV (56%) in RPBE. Of 5 differences over 0.3 eV between those cases, r²SCAN+rVV10 had the right sign in 3, and was off by 0.45 eV (55%) on average. One reference was measured in supercritical CO₂, and one is our slope through two measured rates. No barrier of a metal precursor, or on a nitride, was checked. As a rough test of energies, one molecule's ligand exchanges in r²SCAN+rVV10 released this share of a whole cycle's measured heat, which includes the film's condensation: 72% for Al₂O₃.", "In 97 random steps of this kind, searched with one potential, a second search with twice the tries found a path more than 0.1 eV lower, or one with no barrier, in 16, where barriers averaged 0.9 eV. Three slower ones hadn't ended, and neither search can find a mechanism that wasn't among its routes.", "On our structures, mostly of non-metals, VASP's single points repeated 133 of r²SCAN+rVV10's barriers to 0.008 eV on average (1% of their mean size), and 159 reaction energies to 0.012 eV (1%). A finer k-mesh moved such values by under 0.01 eV on average (under 1%), and by 0.17 eV at most.", "Energies are electronic ones, extrapolated to no smearing, with no zero-point, thermal or entropy terms and no spin–orbit coupling. They hold for this slab and coverage, and the slab's size wasn't varied for this case."], "doubts": ["Some of these results are doubtful; see the notes after them."], "reacting_bonds": {"site_and_mechanism": "at the grafted Hf, with the molecule's proton passed on by an OH bonded to one Si", "bonds_to_form": ["Hf112–O158", "H159–O105", "H109–N115"], "bonds_to_break": ["O158–H159", "O105–H109"], "bonds_free_to_break_or_stay": ["Hf112–N115"]}, "outcome": "One saddle was found on the path. The path's largest rise is from the path's end to the products apart.", "values": [{"quantity": "barrier", "definition": "The energy of the saddle less that of the adsorbed complex. The path itself starts 0.30 eV above the latter, and no barrier between those two was calculated.", "eV": {"r²SCAN+rVV10": 0.59, "HSE06-D3(BJ)": 0.59, "rev-vdW-DF2": 0.6, "RPBE": 0.38, "ωB97M-V": 0.59}, "agreement": "The slab's 4 methods with dispersion span 0.01 eV, or 2% of r²SCAN+rVV10's value.", "zero_point_term_to_add_eV": {"r²SCAN+rVV10": 0.01}}, {"quantity": "saddle's energy from the gas", "definition": "The energy of the saddle less that of the reactants apart. It's negative where the saddle lies below the gas's level.", "eV": {"r²SCAN+rVV10": -0.25, "HSE06-D3(BJ)": -0.22, "rev-vdW-DF2": -0.19, "RPBE": 0.0, "ωB97M-V": -0.15}, "agreement": "The slab's 4 methods with dispersion agree on the sign, and span 0.10 eV, or 40% of r²SCAN+rVV10's value.", "zero_point_term_to_add_eV": {"r²SCAN+rVV10": 0.1}}, {"quantity": "reverse barrier", "definition": "The energy of the saddle less that of the path's end.", "eV": {"r²SCAN+rVV10": 0.64, "HSE06-D3(BJ)": 0.6, "rev-vdW-DF2": 0.57, "RPBE": 0.48, "ωB97M-V": 0.7}, "agreement": "The slab's 4 methods with dispersion span 0.13 eV, or 20% of r²SCAN+rVV10's value.", "zero_point_term_to_add_eV": {"r²SCAN+rVV10": -0.06}}, {"quantity": "largest rise", "definition": "Each method's own largest rise from one state to a later one, between the reactants and the products, among the states that it calculated. In r²SCAN+rVV10 it's from the path's end to the products apart.", "eV": {"r²SCAN+rVV10": 0.73, "HSE06-D3(BJ)": 0.64, "rev-vdW-DF2": 0.65, "RPBE": 0.38, "ωB97M-V": 0.8}, "agreement": "The slab's 4 methods with dispersion span 0.16 eV, or 22% of r²SCAN+rVV10's value."}, {"quantity": "adsorption energy", "definition": "The energy of the adsorbed complex less that of the reactants apart. It's negative where the gas binds, before it reacts. Only places near the reacting sites were searched.", "eV": {"r²SCAN+rVV10": -0.84, "HSE06-D3(BJ)": -0.81, "rev-vdW-DF2": -0.79, "RPBE": -0.39, "ωB97M-V": -0.74}, "agreement": "The slab's 4 methods with dispersion agree on the sign, and span 0.10 eV, or 12% of r²SCAN+rVV10's value. RPBE, without dispersion, has the same sign as r²SCAN+rVV10.", "zero_point_term_to_add_eV": {"r²SCAN+rVV10": 0.09}}, {"quantity": "reaction energy", "definition": "The energy of the products apart less that of the reactants apart. It's negative where the step releases energy. The surface after was relaxed from this path's end, and may not be in its lowest form.", "eV": {"r²SCAN+rVV10": -0.16, "HSE06-D3(BJ)": -0.18, "rev-vdW-DF2": -0.14, "RPBE": -1.08, "ωB97M-V": -0.05}, "agreement": "The slab's 4 methods with dispersion agree on the sign, and span 0.13 eV, or 81% of r²SCAN+rVV10's value. RPBE, without dispersion, has the same sign as r²SCAN+rVV10."}, {"quantity": "reaction energy to the lowest product found", "definition": "The same equation's energy, to the lowest product of a separate search over sites and conformers, which a learned potential proposed and DFT relaxed. No path to that product was calculated. This case's series take this value. Its route or site, before it relaxed: at the grafted Hf, with the molecule's proton passed on by an OH bonded to one Hf and one Si. In it O104 is bonded to H159, Si81 and Hf112; Hf112 is bonded to O98, O158, N130, N145 and O104; O158 is bonded to H160 and Hf112; H159 is bonded to O104.", "eV": {"r²SCAN+rVV10": -0.59, "HSE06-D3(BJ)": -0.57, "rev-vdW-DF2": -0.58, "RPBE": -1.47, "ωB97M-V": -0.52}, "agreement": "The slab's 4 methods with dispersion agree on the sign, and span 0.07 eV, or 12% of r²SCAN+rVV10's value. RPBE, without dispersion, has the same sign as r²SCAN+rVV10."}, {"quantity": "reaction energy before anything leaves", "definition": "The energy of the path's end less that of the reactants apart.", "eV": {"r²SCAN+rVV10": -0.89, "HSE06-D3(BJ)": -0.82, "rev-vdW-DF2": -0.77, "RPBE": -0.48, "ωB97M-V": -0.85}, "agreement": "The slab's 4 methods with dispersion agree on the sign, and span 0.12 eV, or 13% of r²SCAN+rVV10's value. RPBE, without dispersion, has the same sign as r²SCAN+rVV10.", "zero_point_term_to_add_eV": {"r²SCAN+rVV10": 0.16}}, {"quantity": "desorption energy of what leaves", "definition": "The energy of the products apart less that of the path's end. It includes the surface's relaxation afterwards, and no barrier to it was searched for.", "eV": {"r²SCAN+rVV10": 0.73, "HSE06-D3(BJ)": 0.64, "rev-vdW-DF2": 0.63, "RPBE": -0.59, "ωB97M-V": 0.8}, "agreement": "The slab's 4 methods with dispersion agree on the sign, and span 0.17 eV, or 23% of r²SCAN+rVV10's value. RPBE, without dispersion, has the opposite sign to r²SCAN+rVV10."}], "notes": ["No rate is given, since the barrier or the vibrations that were calculated don't support one."], "states": {"about": "All of these are r²SCAN+rVV10's, unless a key names another method. An atom's number is its place in the cell, and a bonded neighbour is any atom within about 1.3 times the sum of the covalent radii, which at a saddle can be a mere contact. Energies count from the surface before the step, with any arriving gas far away. An imaginary wavenumber is from DFT's curvature along a direction that the optimiser's model gave, so its size is a lower limit. Stiff vibrations are the harmonic ones above 1300 cm⁻¹, of the atoms around the reacting bonds alone. A slab's gap and edges are those of the whole thin slab at its k-points, surface states and underside included, so they aren't the material's own. Where a molecule has no bound empty level, its LUMO is a state of its box. The dipole is the whole cell's, and is positive where its positive end is on top.", "in_order": [{"state": "the surface before the step", "is": "a minimum", "lengths_Å": {"H109–N115": 1.71, "O105–H109": 1.02, "Hf112–N115": 2.12}, "bonded_neighbours_Å": {"O105": "H109 1.02, Si82 1.61", "H109": "O105 1.02", "Hf112": "O98 1.99, O104 2.52, N130 2.02, N145 2.05, N115 2.12", "N115": "C114 1.47, C116 1.48, Hf112 2.12"}, "bader_charges_e": {"O105": -1.51, "H109": 0.62, "Hf112": 2.51, "N115": -1.27}, "gap_eV": {"r²SCAN+rVV10": 3.78, "HSE06-D3(BJ)": 4.58}, "band_edges_from_the_vacuum_eV": {"r²SCAN+rVV10": {"highest_filled": -4.93, "lowest_empty": -1.16}, "HSE06-D3(BJ)": {"highest_filled": -5.55, "lowest_empty": -0.97}}, "dipole_e_Å": 0.32}, {"state": "the arriving gas", "is": "a molecule of H₂O", "lengths_Å": {"O158–H159": 0.96}, "stiff_vibrations_per_cm": [1642, 3811, 3913], "bonded_neighbours_Å": {"O158": "H159 0.96, H160 0.96", "H159": "O158 0.96"}, "bader_charges_e": {"O158": -1.13, "H159": 0.57}, "homo_lumo_gap_eV": {"r²SCAN+rVV10": 7.22, "HSE06-D3(BJ)": 7.97}}, {"state": "the adsorbed complex", "is": "a minimum off the path, the lowest that was found with the gas whole, which may lie at another site", "energy_eV": -0.84, "lengths_Å": {"O158–H159": 0.99, "H159–O105": 1.68, "O158–H103": 1.76}, "bonded_neighbours_Å": {"H103": "O100 0.98", "O105": "H109 1.05, Si82 1.61", "O158": "H160 0.96, H159 0.99", "H159": "O158 0.99"}, "bader_charges_e": {"H103": 0.65, "O105": -1.51, "O158": -1.22, "H159": 0.65, "sum over the atoms from the gas": 0.01}, "gap_eV": {"r²SCAN+rVV10": 3.94, "HSE06-D3(BJ)": 4.63}, "dipole_e_Å": 0.58}, {"state": "the path's start", "is": "a minimum", "energy_eV": -0.55, "lengths_Å": {"Hf112–O158": 4.53, "H159–O105": 1.75, "H109–N115": 1.89, "O158–H159": 0.98, "O105–H109": 1.0, "Hf112–N115": 2.1}}, {"state": "the saddle", "is": "a saddle", "energy_eV": -0.25, "lengths_Å": {"Hf112–O158": 3.19, "H159–O105": 1.65, "H109–N115": 1.76, "O158–H159": 0.99, "O105–H109": 1.01, "Hf112–N115": 2.11}, "angles_deg": {"H159–O158–Hf112": 87, "N115–Hf112–O158": 73, "O158–H159–O105": 173, "H109–O105–H159": 88, "O105–H109–N115": 157, "Hf112–N115–H109": 105}, "imaginary_wavenumber_per_cm": 27, "bonded_neighbours_Å": {"O105": "H109 1.01, Si82 1.61", "H109": "O105 1.01", "Hf112": "O98 1.99, N130 2.02, N145 2.04, N115 2.11", "N115": "C116 1.47, C114 1.48, Hf112 2.11", "O158": "H160 0.97, H159 0.99", "H159": "O158 0.99"}, "bader_charges_e": {"O105": -1.5, "H109": 0.63, "Hf112": 2.5, "N115": -1.27, "O158": -1.22, "H159": 0.63}, "gap_eV": {"r²SCAN+rVV10": 3.58, "HSE06-D3(BJ)": 4.39}, "dipole_e_Å": 0.32, "other_bonds_since_the_reactants": "O104–Hf112 parted"}, {"state": "the path's end", "is": "a minimum", "energy_eV": -0.89, "lengths_Å": {"Hf112–O158": 2.19, "H159–O105": 1.02, "H109–N115": 1.03, "O158–H159": 1.49, "O105–H109": 1.76, "Hf112–N115": 2.35}, "bonded_neighbours_Å": {"O105": "H159 1.02, Si82 1.60", "H109": "N115 1.03", "Hf112": "O98 1.96, O158 2.19, N130 2.02, N145 2.10, N115 2.35", "N115": "H109 1.03, C116 1.49, C114 1.50, Hf112 2.35", "O158": "H160 0.97, Hf112 2.19", "H159": "O105 1.02"}, "bader_charges_e": {"O105": -1.52, "H109": 0.45, "Hf112": 2.56, "N115": -1.16, "O158": -1.28, "H159": 0.65}, "gap_eV": {"r²SCAN+rVV10": 3.81, "HSE06-D3(BJ)": 4.64}, "dipole_e_Å": 0.63, "other_bonds_since_the_reactants": "O104–Hf112 parted"}, {"state": "the surface after the step", "is": "a minimum", "lengths_Å": {"Hf112–O158": 2.02, "H159–O105": 0.98, "O158–H159": 1.71}, "stiff_vibrations_per_cm": [3369, 3620, 3695], "bonded_neighbours_Å": {"O105": "H159 0.98, Si82 1.61", "Hf112": "O98 1.95, O158 2.02, N130 2.00, N145 2.03, C129 2.86", "O158": "H160 0.97, Hf112 2.02", "H159": "O105 0.98"}, "bader_charges_e": {"O105": -1.5, "Hf112": 2.52, "O158": -1.28, "H159": 0.64}, "gap_eV": {"r²SCAN+rVV10": 4.23, "HSE06-D3(BJ)": 5.08}, "band_edges_from_the_vacuum_eV": {"r²SCAN+rVV10": {"highest_filled": -5.32, "lowest_empty": -1.09}, "HSE06-D3(BJ)": {"highest_filled": -5.95, "lowest_empty": -0.87}}, "dipole_e_Å": 0.48, "other_bonds_since_the_reactants": "O104–Hf112 parted"}, {"state": "the leaving gas", "is": "a molecule of C₄H₁₁N", "lengths_Å": {"H109–N115": 1.02}, "bonded_neighbours_Å": {"H109": "N115 1.02", "N115": "H109 1.02, C116 1.45, C114 1.46"}, "bader_charges_e": {"H109": 0.33, "N115": -1.04}, "homo_lumo_gap_eV": {"r²SCAN+rVV10": 5.15, "HSE06-D3(BJ)": 5.58}}]}, "structures": {"about": "Positions in Å of the reacting groups and the atoms that hold them, with the vacuum along +z. The slab is periodic in its plane, so two bonded atoms may be printed a cell apart. The minima and saddles are r²SCAN+rVV10's.", "the path's start": "Si82 3.39 2.76 12.80; O98 3.67 -1.44 13.83; O104 6.65 -1.17 14.14; O105 3.27 2.09 14.27; H109 4.03 1.64 14.74; Hf112 4.59 -1.20 15.58; C113 6.57 2.55 15.18; C114 6.41 1.30 16.04; N115 5.02 0.79 16.11; C116 4.25 1.53 17.12; C117 4.66 1.24 18.57; H118 7.59 2.93 15.23; H119 5.90 3.36 15.51; H120 6.34 2.34 14.14; H121 7.07 0.53 15.64; H122 6.77 1.51 17.05; H123 3.20 1.26 17.01; H124 4.32 2.61 16.94; H125 5.68 1.57 18.78; H126 4.60 0.17 18.78; H127 4.00 1.77 19.26; N130 2.84 -1.54 16.59; N145 5.80 -2.55 16.52; O158 1.03 1.61 15.75; H159 1.87 1.81 15.28; H160 1.14 0.70 16.07", "the saddle": "Si82 3.42 2.80 12.82; O98 3.45 -1.53 13.95; O104 6.87 -1.19 14.18; O105 3.22 2.19 14.29; H109 3.85 1.65 14.87; Hf112 3.91 -1.25 15.86; C113 6.24 2.29 15.48; C114 5.84 1.06 16.29; N115 4.40 0.75 16.28; C116 3.63 1.59 17.22; C117 3.93 1.33 18.69; H118 7.31 2.50 15.62; H119 5.69 3.18 15.79; H120 6.07 2.14 14.41; H121 6.39 0.20 15.89; H122 6.20 1.18 17.32; H123 2.57 1.40 17.04; H124 3.80 2.65 16.99; H125 4.96 1.58 18.96; H126 3.76 0.28 18.95; H127 3.27 1.94 19.32; N130 2.30 -1.90 16.89; N145 5.33 -2.44 16.71; O158 1.37 0.50 15.09; H159 2.00 1.18 14.76; H160 1.34 -0.15 14.38", "the path's end": "Si82 3.42 2.88 12.79; O98 3.49 -1.70 13.91; O104 7.08 -0.99 14.31; O105 3.24 2.34 14.29; H109 4.13 1.45 15.52; Hf112 3.46 -1.11 15.77; C113 6.26 2.48 15.75; C114 5.84 1.25 16.53; N115 4.37 0.97 16.40; C116 3.56 1.68 17.42; C117 3.56 1.00 18.77; H118 7.32 2.68 15.92; H119 5.69 3.37 16.04; H120 6.11 2.33 14.68; H121 6.39 0.38 16.17; H122 6.07 1.36 17.60; H123 2.54 1.73 17.03; H124 3.92 2.71 17.50; H125 4.56 0.97 19.22; H126 3.18 -0.02 18.70; H127 2.91 1.54 19.46; N130 2.07 -2.04 16.91; N145 5.12 -2.11 16.58; O158 1.97 0.31 15.02; H159 2.61 1.56 14.50; H160 1.68 -0.12 14.21"}, "notes_on_the_results": {"doubts": ["Another proposed path, which might be lower, came to nothing in DFT. The path has a hump, at which no saddle was found.", "One of the potential's lowest adsorbed complexes reacted as DFT relaxed it, by this step or another, so there may be a way with no barrier, or a deeper well before the saddle."]}, "run_times": ["search for the lowest product with the learned potential PET-MAD and D3(BJ), 2 runs (160 to 173 atoms): 1,018 to 1,316 s each on 16 vCPUs (AMD EPYC).", "first guesses at the step's saddles with the learned potential PET-MAD and D3(BJ), 2 runs (160 to 173 atoms): 710 to 1,470 s each on 16 vCPUs (AMD EPYC, Intel Xeon).", "relaxations with a learned potential, and not DFT, 3 runs (144 to 160 atoms): 46 to 70 s each on one shared H100.", "checks of the proposed structures with the learned potential PET-MAD and D3(BJ), 3 runs (160 to 173 atoms): 97 to 1,910 s each on 8 vCPUs (AMD EPYC).", "r²SCAN+rVV10 relaxation in our DFT code, with the learned potential PET-MAD choosing the steps, 16 runs (112 to 160 atoms): 40 to 440 s each on 16 vCPUs (AMD EPYC, Intel Xeon, Intel Xeon 6975P-C, Intel Xeon Platinum 8488C).", "r²SCAN+rVV10 single point in our DFT code, with a search for lower electronic states, 19 runs (112 to 160 atoms): 43 to 308 s each on 16 vCPUs (AMD EPYC, Intel Xeon, Intel Xeon 6975P-C).", "r²SCAN+rVV10 relaxation of a molecule in our DFT code, with the learned potential PET-MAD choosing the steps (61 atoms): 201 s on 16 vCPUs (AMD EPYC).", "r²SCAN+rVV10 single point of a molecule in our DFT code, with a search for lower electronic states (61 atoms): 147 s on 16 vCPUs (AMD EPYC).", "search for the step's paths with the learned potential PET-MAD and D3(BJ) (160 atoms): 7,522 s on 16 vCPUs (AMD EPYC).", "searches for saddles and their ends with a learned potential, and not DFT, 3 runs (160 atoms): 26 to 701 s each on one shared H100.", "turning groups about their bonds, with no energies: 3 s on 4 vCPUs (AMD EPYC).", "r²SCAN+rVV10 relaxation of a molecule in our DFT code, with the learned potential PET-MAD choosing the steps, 3 runs (3 to 16 atoms): 12 to 67 s each on 8 vCPUs (AMD EPYC, Intel Xeon).", "r²SCAN+rVV10 single point of a molecule in our DFT code, with a search for lower electronic states, 3 runs (3 to 16 atoms): 15 to 56 s each on 8 vCPUs (AMD EPYC, Intel Xeon).", "r²SCAN+rVV10 search for saddles and their ends in our DFT code, with the learned potential PET-MAD choosing the steps (160 atoms): 8,343 s on 16 vCPUs (Intel Xeon).", "rev-vdW-DF2 single point in our DFT code, with a search for lower electronic states, 2 runs (144 to 157 atoms): 136 to 160 s each on 16 vCPUs (AMD EPYC 9755, Intel Xeon).", "RPBE single point in our DFT code, with a search for lower electronic states, 2 runs (144 to 157 atoms): 36 to 79 s each on 16 vCPUs (AMD EPYC, AMD EPYC 9755).", "HSE06-D3(BJ) single point in our DFT code, with a search for lower electronic states, 2 runs (144 to 157 atoms): 309 to 1,046 s each on 16 vCPUs (Intel Xeon).", "ωB97M-V single point in our DFT code, with a search for lower electronic states, 2 runs (144 to 157 atoms): 661 to 1,658 s each on 16 vCPUs (AMD EPYC, AMD EPYC 9755).", "rev-vdW-DF2 single point of a molecule in our DFT code, with a search for lower electronic states, 2 runs (3 to 16 atoms): 11 to 25 s each on 8 vCPUs (AMD EPYC).", "RPBE single point of a molecule in our DFT code, with a search for lower electronic states, 2 runs (3 to 16 atoms): 6 to 19 s each on 8 vCPUs (AMD EPYC).", "HSE06-D3(BJ) single point of a molecule in our DFT code, with a search for lower electronic states, 2 runs (3 to 16 atoms): 12 to 35 s each on 8 vCPUs (AMD EPYC).", "ωB97M-V single point of a molecule in our DFT code, with a search for lower electronic states, 2 runs (3 to 16 atoms): 34 to 86 s each on 8 vCPUs (AMD EPYC).", "rev-vdW-DF2 single points on 4 structures in our DFT code, with a search for lower electronic states (160 atoms): 227 s on 16 vCPUs (AMD EPYC).", "RPBE single points on 4 structures in our DFT code, with a search for lower electronic states (160 atoms): 383 s on 16 vCPUs (AMD EPYC).", "HSE06-D3(BJ) single points on 4 structures in our DFT code, with a search for lower electronic states (160 atoms): 2,761 s on 16 vCPUs (Intel Xeon).", "a run of our DFT code that needed more memory (144 atoms): 516 s on 16 vCPUs (AMD EPYC).", "ωB97M-V single points on 4 structures in our DFT code, with a search for lower electronic states (160 atoms): 4,076 s on 32 vCPUs (Intel Xeon).", "r²SCAN+rVV10 force constants by finite differences in our DFT code, 5 runs (144 to 160 atoms): 1,114 to 2,240 s each on 16 vCPUs (AMD EPYC, AMD EPYC 9755, Intel Xeon).", "r²SCAN+rVV10 force constants by finite differences in our DFT code, 2 runs (3 to 16 atoms): 35 to 297 s each on 8 vCPUs (AMD EPYC)."]}